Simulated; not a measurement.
{"formula": "KPO3NH3", "space_group": "P2_1/c", "property": "orbital make-up of the electronic states", "method": {"name": "r²SCAN, with Löwdin's projections of the states", "program": "our DFT code", "known_error": "In our tests on 61 crystals, our DFT code and VASP agreed within 0.05 eV on a centre and 1 point on a share nine times in ten, but another choice of orbitals often changes a share by 10 to 60% of itself, and typically moves a centre by 0.1 eV, or by 0.3 for an early metal's d and 0.7 for a metal's p."}, "notes": ["Our DFT code projects the states on free atoms' orbitals, made orthogonal by Löwdin's method, and our own script averages over energy, so counts and shares are approximate.", "A shell's centre is the mean energy of the middle 80% of its filled states, over all its element's atoms, and its marks are the means around their 10% and 90% points. Its count includes its share of the bonds, so a formally empty shell has one too.", "What a shell has below the lowest energy that is counted, as in the 2s bands of N, O and F, is left out, so its count can be short.", "Energies are from the valence-band top, and states are counted down to −12 eV, or −17 for K 3p. A shell may have gaps between its marks, so its centre is a mean and needn't be a level. Weight in a distant band can pull a mark far out, and the centre too.", "The shares of the highest filled and the lowest empty state are means over any states that are degenerate with them. Those within 0.3 eV can differ, since a flatter band nearby can outweigh that state.", "The remaining notes are on the crystal's structure and ground state.", "The gap in r²SCAN is typically 20 to 30% too narrow, by our tests."], "caution": "Some of these results are doubtful; see the notes after them.", "values": {"filled_shells": {"K 3p": {"electrons_per_atom": 6.0, "centre_eV": -10.99, "lower_mark_eV": -11.1, "upper_mark_eV": -10.8}, "P 3p": {"electrons_per_atom": 1.2, "centre_eV": -4.65, "lower_mark_eV": -7.3, "upper_mark_eV": -2.3}, "O 2p": {"electrons_per_atom": 5.1, "centre_eV": -1.99, "lower_mark_eV": -5.1, "upper_mark_eV": -0.3}, "N 2p": {"electrons_per_atom": 4.3, "centre_eV": -6.21, "lower_mark_eV": -7.6, "upper_mark_eV": -1.7}, "H 1s": {"electrons_per_atom": 0.5, "centre_eV": -6.96, "lower_mark_eV": -7.7, "upper_mark_eV": -4.8}}, "shares_within_0.3_eV_of_the_valence_band_top_percent": {"O 2p": 95, "N 2p": 4, "the rest": 1}, "shares_within_0.3_eV_of_the_conduction_band_bottom_percent": {"H 1s": 5, "O 2p": 2, "P 3p": 1, "the rest": 91}, "shares_of_the_highest_filled_state_percent": {"O 2p": 95, "N 2p": 4, "the rest": 1}, "shares_of_the_lowest_empty_state_percent": {"H 1s": 5, "P 3p": 1, "O 2p": 1, "the rest": 94}}, "structure": {"cell": {"a": 6.118, "b": 6.878, "c": 11.872, "beta": 120.42}, "sites": [["K", "4e", 0.0386, 0.0114, 0.2901], ["P", "4e", 0.34, 0.6588, 0.5889], ["O", "4e", 0.1406, 0.7041, 0.4491], ["O", "4e", 0.2698, 0.7155, 0.6896], ["O", "4e", 0.3908, 0.205, 0.8752], ["N", "4e", 0.3354, 0.103, 0.0901], ["H", "4e", 0.1613, 0.1514, 0.0755], ["H", "4e", 0.3566, 0.1525, 0.0133], ["H", "4e", 0.4798, 0.1638, 0.1763]], "relaxed_in": "r²SCAN", "starting_structure": "a calculated one from the Materials Project"}, "ground_state": {"method": "r²SCAN", "program": "our DFT code", "energy_above_hull_meV_per_atom": 0, "magnetic_order": "none"}, "notes_on_the_results": {"notes": ["The highest energy at which K 3p holds most of the states is −10.73 eV, and the next band begins 2.70 eV above that.", "The rest of the states lies in shells that aren't named, such as most elements' outer s, or in no orbital, as between the atoms. At the conduction-band bottom it is so large that the named shells are a poor description. Most metals' empty p shells aren't projected on, so their neighbours' counts and shares take in part of that weight.", "The remaining notes are on the crystal's structure and ground state.", "Learned potentials relaxed some other structures of this formula and put them higher, and DFT didn't calculate them, so one may still be lower."]}, "run_times": {"this_property": ["Our DFT code, r²SCAN single point with density of states (36 atoms, 48 k-points, 432-point k-mesh for the density of states): 50 s on 16 vCPUs (AMD EPYC)."]}}